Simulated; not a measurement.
{"formula": "SiC", "space_group": "P6_3mc", "property": "point defect", "of": {"defect": "La on Si's site", "site": ["Si", "2a", 0, 0, 0]}, "method": {"name": "DD-RSH-CAM supercell at one k-point, with the atoms relaxed from where r²SCAN left them after a search in PBEsol, and corrected for its size, with r²SCAN's changes of energy in a larger supercell of 184 atoms", "program": "VASP 6.6.1, with our DFT code for the band gap and the permittivities, and pydefect 0.10.1 for the correction", "known_error": "This sort of defect wasn't checked systematically, but donors' levels deeper than 0.1 eV were 0.4 eV from measured ones on average, and anion vacancies' 0.2 eV; those tests had no larger supercell and no relaxation in the hybrid. This method failed a later check on impurities of many sorts, though it would have passed without the cases in Ge. It missed 6 of 24 measured levels, and we allowed at most a fifth. With each missed one put at a band edge, it was off by 19% of the gap on average, and a guess of mid-gap by 28%. That leaves out 82 more, which it hadn't settled or hadn't been run for. Of the 17 in hosts other than Ge it missed 3, and was off by 14%, against that guess's 25%."}, "notes": ["Where La has a partly filled d or f shell, its levels are less sure, since its starting structures and spins come from semilocal functionals, and a hybrid too can misplace such a shell.", "Each charge's spin was chosen at a k-point that splits degenerate levels, and in PBEsol unless another came close there, so a higher one may be the true one. Only the nearest neighbours are listed, so longer bonds may be left out. An element's sites are numbered in the order in which the structure lists them.", "The remaining notes are on the crystal's structure and ground state.", "A crystal with this formula and space group has been made, but this one began from another, predicted structure, and needn't have the same arrangement of atoms.", "The gap in r²SCAN is typically 20 to 30% too narrow, by our tests."], "caution": "Some of these results are doubtful; see the notes after them.", "structure": {"cell": {"a": 3.078, "c": 10.076}, "sites": [["Si", "2a", 0, 0, 0], ["Si", "2b", "1/3", "2/3", 0.2501], ["C", "2a", 0, 0, 0.1874], ["C", "2b", "1/3", "2/3", 0.4381]], "relaxed_in": "r²SCAN", "starting_structure": "a calculated one from the Alexandria database"}, "values": {"host_band_gap_eV": 3.36, "stable_charges": [2, 1, 0, -1], "transition_levels": [{"charges": "+2/+1", "above_valence_band_eV": 0.44, "below_conduction_band_eV": 2.92}, {"charges": "+1/0", "above_valence_band_eV": 0.71, "below_conduction_band_eV": 2.65}, {"charges": "0/-1", "above_valence_band_eV": 1.28, "below_conduction_band_eV": 2.07}], "capture_of_a_carrier": {"charge_before": 0, "captures": "electron", "zero_phonon_line_eV": 2.07, "relaxation_energy_eV": 0.46, "mean_phonon_energy_meV": 69, "huang_rhys_factor": 6.7, "classical_barrier_to_nonradiative_capture_eV": 1.42, "emission_peak_if_radiative_eV": 1.62, "emission_width_at_300_K_eV": 0.45}}, "ground_state": {"method": "r²SCAN", "program": "our DFT code", "energy_above_hull_meV_per_atom": 0, "magnetic_order": "none"}, "notes_on_the_results": {"notes": ["Charges from +3 to −1 were calculated, in a supercell of 96 atoms whose images lie 10.1 Å apart. There, at one mean-value k-point, away from Γ, VASP relaxed 48 defect structures with PBEsol, and then, with r²SCAN, the best at each charge that the defect held. A relaxation stops, often at its first step in the second functional, once it is predicted to gain under 4 meV more in the first or 8 meV in the second, and that gain is counted. One that runs out of steps may have up to 50 meV left. The size correction (after Kumagai and Oba) uses a static permittivity of 9.8 to 10.4 by axis. Each of two sites of Si had its own search through the charges. The numbers here are for the site Si1, on which the defect costs least in r²SCAN, to within 0.05 eV, at a charge of 0.", "VASP then relaxed the perfect cell and six of the defect's structures in DD-RSH-CAM, on the same lattice. The perfect cell's atoms hardly moved. The valence-band top is the perfect cell's highest level, moved by r²SCAN's step from its k-point to the true top, and the gap of 3.4 eV is DD-RSH-CAM's by our DFT code. DD-RSH-CAM's share of exact exchange falls from 100% at short range to 15% at long range, which is the inverse of the crystal's electronic permittivity, and is half way between at 0.3 Å.", "With r²SCAN, VASP also relaxed the states that are stable or nearly so in a larger supercell, of 184 atoms whose images lie 13.0 Å apart, and corrected them likewise. That changed their energies by −0.16 eV at +3, −0.14 eV at +2, −0.07 eV at +1, −0.09 eV at 0 and −0.18 eV at −1. DD-RSH-CAM wasn't run in that cell, and its energies at those charges are given the same changes.", "As the Fermi level rises through the gap, the defect's charge goes from +2 to +1, then 0, then −1. (+2/+1) lies 0.44 eV above the valence-band top and 2.92 eV below the conduction-band bottom. (+1/0) lies 0.71 eV above the valence-band top and 2.65 eV below the conduction-band bottom. (0/−1) lies 1.28 eV above the valence-band top and 2.07 eV below the conduction-band bottom.", "Counting from the valence-band top, the study from r²SCAN's energies, in HSE06's gap of 3.1 eV, has (+2/+1) at 0.33 eV; (+1/0) at 0.76 eV; (0/−1) at 1.30 eV. That puts (+2/+1) 2.81 eV, (+1/0) 2.38 eV and (0/−1) 1.84 eV below HSE06's conduction-band bottom.", "At a charge of −1, it has 4 C at 2.30 to 2.34 Å, where Si had 4 C at 1.88 Å. At a charge of 0, with one unpaired electron and 50% of the atoms' spin on one C, it has 4 C at 2.30 to 2.34 Å, where Si had 4 C at 1.88 Å. At a charge of +1, with two unpaired electrons and 72% of the atoms' spin on three C and one La, it has 4 C at 2.28 to 2.38 Å, where Si had 4 C at 1.88 Å. At a charge of +2, with three unpaired electrons and 71% of the atoms' spin on three C and one La, it has 4 C at 2.29 to 2.38 Å, where Si had 4 C at 1.88 Å.", "The defect's own relaxation in DD-RSH-CAM gained 0.01 eV at +3, 0.13 eV at +2, 0.01 eV at +1, 0.01 eV at 0 and 0.00 eV at −1.", "At a charge of 0 the defect can capture an electron from the conduction-band bottom, which frees 2.07 eV. The atoms then move, by 2.4 amu^½ Å in mass-weighted distance, and give 0.46 eV to phonons, so the emission peaks at 1.62 eV. Of that relaxation, 0.09 eV is the correction for the cell's size, mostly for the ions' polarisation beyond it. The motion and its forces are only those within the cell. By the forces that set off that motion, the phonons' mean energy is 69 meV, and so the Huang–Rhys factor is 6.7. That makes the band 0.42 eV wide at half its height in the cold, and 0.45 eV at 300 K. The two states' parabolas cross 1.4 eV up, which is the classical barrier to capture without light. Any error in DD-RSH-CAM's gap passes into these energies. Stiff modes rule the phonons' mean energy, so the Huang–Rhys factor is a lower bound. This hybrid's light wasn't checked against measurement.", "The levels on the other site are only for information, and are from r²SCAN's energies in the first supercell, counted from HSE06's valence-band top. On Si2 it costs 0.60 eV more in mid-gap, and has (+2/+1) at 0.45 eV; (+1/0) at 0.87 eV; (0/−1) at 1.54 eV.", "In r²SCAN another spin lay about as low at a charge of +1. The hybrid may not have been run with that spin, so such a charge may be more stable than it seems here.", "The functionals r²SCAN, HSE06 and DD-RSH-CAM agree that this defect can turn positive (a donor level) or negative (an acceptor level), and that it is stable at a charge of +2, +1, 0 and −1. A level counts here however deep it is, and needn't dope the crystal. Of the levels that can be compared, (+1/0) differs most: r²SCAN, HSE06 and DD-RSH-CAM put it 25%, 17% and 21% of the way up their gaps, and differ by 8% of the gap. These results aren't independent: each hybrid starts from r²SCAN's structures and spins and tries no other charge, and r²SCAN takes HSE06's band edges.", "Across a series of dopants on Si's site in this crystal, r²SCAN, HSE06 and DD-RSH-CAM agree on the trend of the levels that all three give as values. Among 8 dopants, 39 pairs of those levels have the same charges and lie at least 5% of the gap apart in some functional, and all three put 39 of these pairs in the same order. That leaves out any level that one of them doesn't settle, on which they may agree less. On whether a dopant can turn positive, negative, both or neither anywhere in the gap, they agree for 6 of the 8 whose stable charges all three give."]}, "run_times": {"this_property": ["Our DFT code, r²SCAN DFPT permittivity and Born charges with their ground state (8 atoms, 192 k-points, further k-points of its own for the field's response): 10 s on 4 vCPUs (AMD EPYC).", "Our DFT code, RPA@r²SCAN dielectric matrix at one q-point with its ground state (8 atoms, 9 k-points, 742 empty bands, 150 eV screening cutoff): 9 s on 4 vCPUs (AMD EPYC).", "Our DFT code, DD-RSH-CAM single point (8 atoms, 192 k-points): 10 s on 16 vCPUs (AMD EPYC).", "Our DFT code, DD-RSH-CAM's screened stand-in single point with band energies (8 atoms, 192 k-points, bands at 2 k-points): 21 s on 16 vCPUs (AMD EPYC).", "Our DFT code, r²SCAN single point (8 atoms, 192 k-points): 10 s on 4 vCPUs (Intel Xeon).", "Our DFT code, HSE06 single point with band energies (8 atoms, 192 k-points, bands at 2 k-points): 10 s on 16 vCPUs (Intel Xeon).", "Our DFT code, r²SCAN single point with band energies (8 atoms, 300 k-points, bands at 4 k-points): 7 s on 4 vCPUs (Intel Xeon).", "Our DFT code, r²SCAN DFPT Γ-point phonons, permittivity and Born charges with their ground state (8 atoms, 192 k-points, further k-points of its own for the field's response): 13 s on 16 vCPUs (Intel Xeon).", "pydefect, finite-size charge corrections, 81 runs: 1 to 5 s each on 4 vCPUs (AMD EPYC), summing to 3.4 min.", "Its runs, timed or not, include those on the perfect crystal, and the semilocal search for the defect's structures."]}}